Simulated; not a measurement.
{"formula": "BiSbS3", "space_group": "Pnma", "property": "lattice thermal conductivity", "of": {"temperature_K": 600}, "method": {"name": "the phonons' Boltzmann equation by relaxation times, with three-phonon and isotope scattering, and wave-like tunnelling between branches, on forces from r²SCAN+rVV10", "program": "The DFT code and phono3py 4.13, with our own scripts for the force constants", "known_error": "In our tests near 300 K, some in PBEsol, crystals that were too anharmonic for this method or had imaginary modes came out at 0.3 to 4 times the measured value."}, "notes": ["Bi and Sb are ordered here on sites with like surroundings, over which a real sample may mix them at random. The conductivity is the ordered model's. Scattering by disorder is left out, so the disordered alloy's may be several times lower, above all where it mixes unlike masses.", "Wavevectors q are in the reciprocal axes of the conventional cell.", "The vibrations are calculated without spin–orbit coupling, which can shift them with such heavy atoms.", "The remaining notes are on the crystal's structure and ground state.", "Without spin–orbit coupling, the gap in r²SCAN+rVV10 of a compound of Pb, Bi or Po can be far wider than the real one, as it is in PbTe and Bi₂Te₃.", "With spin–orbit coupling a gap in r²SCAN+rVV10 is usually too narrow, so it needn't be nearer the real one than the gap without."], "caution": "Some of these results are doubtful; see the notes after them.", "structure": {"cell": {"a": 10.571, "b": 3.935, "c": 12.783}, "sites": [["Bi", "4c", 0.1668, 0.25, 0.0334], ["Sb", "4c", 0.0325, 0.25, 0.6404], ["S", "4c", 0.1383, 0.25, 0.4653], ["S", "4c", 0.3216, 0.25, 0.2059], ["S", "4c", 0.4641, 0.25, 0.6245]], "relaxed_in": "r²SCAN+rVV10", "starting_structure": "a calculated one from the Alexandria database"}, "values": {"conductivity_W_per_m_K": null}, "ground_state": {"method": "r²SCAN+rVV10", "program": "dft", "energy_above_hull_meV_per_atom": 25, "magnetic_order": "none"}, "notes_on_the_results": {"notes": ["The conductivity isn't settled, since the fitted force constants give imaginary phonons, among them one of 5i cm⁻¹ at q = (1/4, 0, 0) (in the Brillouin zone of Pnma), with 52% of its kinetic energy on Bi, 25% on Sb and 24% on S, which may be the fit's error or a real instability.", "With the imaginary modes simply left out, phono3py gives 0.91 W/(m K) at 600 K, as a mean over directions, with principal values from 0.36 to 1.6. That is by relaxation times and tunnelling, and without four-phonon scattering. It may be far off, and counts as no value. In our test in DFT, five real crystals with modes of up to 110i cm⁻¹ came out at 0.3 to 1.9 times their measured conductivities.", "In its harmonic spectrum, by frozen waves, a mode at Γ or on the zone's boundary is too soft, beside the calculation's noise, to be sure of its frequency or that it's real.", "The remaining notes are on the crystal's structure and ground state.", "Another structure of this formula, one from the Materials Project in space group Pnma too but with its atoms arranged differently, lies 23 meV per atom below the crystal."]}, "run_times": {"this_property": ["Drawing of randomly displaced supercells: 1 s on 4 vCPUs (Intel Xeon).", "r²SCAN+rVV10 single point, 74 runs: from 14 s (60 atoms, 5 k-points) to 2.1 min (100 atoms, 12 k-points) on 16 vCPUs, summing to 37 min.", "r²SCAN DFPT permittivity and Born charges with their ground state (20 atoms, 32 k-points, further k-points of its own for the field's response): 80 s on 16 vCPUs (AMD EPYC).", "phono3py, harmonic phonons, after a fit of force constants to given forces (20 atoms, 325 q-points): 49 s on 16 vCPUs (AMD EPYC).", "phono3py, phonon Boltzmann transport by relaxation times with three-phonon scattering, after a fit of force constants to given forces (20 atoms, 325 q-points): 2.3 min on 16 vCPUs (AMD EPYC).", "Together these used 11 vCPU-hours."]}}